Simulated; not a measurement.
{"material": "amorphous SiO₂/largely crystalline HfO₂ with an oxide layer of 75% Sr and 25% Mo", "family": "dipole layers between amorphous silica and largely crystalline hafnia", "design": {"dopant": "Sr", "codopant": "Mo", "share": 25}, "added_cations_1e14_per_cm2": {"Mo": 1.81, "Sr": 5.44}, "method": "Learned potentials made this structure. NEP89 quenched the two films, and PET-MAD relaxed them, and then, with every mass set to 25 u, melted the middle of the stack at 5000 K, held it at 3200 K for 4.5 ps, cooled it to 1400 K in 9 ps and then to 100 K, and relaxed it. r²SCAN at 500 eV (PAW, Γ point, dipole correction) then relaxed it for up to 12 steps, towards 0.12 eV/Å. Atoms tagged 0 stayed where the potentials put them, and those tagged 2 moved as one body. The undoped stacks' and crystalline oxides' values were calculated beforehand in the DFT code, with the same PAW files. A threshold shift is the vacuum step of a blank, which is the same stack with a layer of HfO₂, less this stack's.", "check_against_measurements": "This method missed its check: for six elements, differences between mean shifts were 0.32 V off, where 0.25 was allowed and predicting no change gives 0.44. That supports a large change's direction, and not its size. The other quantities are unchecked. No measured shift was compared for Mo. Measured with Sr alone, in other stacks: the most negative of five caps of unknown dose (Kirsch et al., Applied Physics Letters, 2008), whose shifts were 0.25 to 0.6 V in size (Sivasubramani et al., VLSI Symposium 2007).", "limits": "There is no silicon channel, gate metal or fixed charge, and the layer was put at the interface by hand. The potentials have no explicit long-range electrostatics. PET-MAD's energies favour large dipoles more than r²SCAN's do, so it probably exaggerates differences between layers. The slab's free faces can set its gap. The melt's height is fixed by an assumed volume for each oxide, which the added thickness mostly repeats.", "note": "This is one small glass. Its step scatters from glass to glass by 0.6 to 1.2 V, depending on the layer, so only the mean of many is a prediction. A state's shares are as the DFT code divides it among the atoms, and another division would give other shares.", "zero_of_the_shifts": "The blank only adds HfO₂ to HfO₂, which should shift nothing, yet its vacuum step lies 0.26 ± 0.05 V from that of the stack with no layer, for an unknown cause. So the zero of these shifts is unsure by about that much, and those from the blank were mostly more negative than the measured ones.", "threshold_shift_of_all_cells_V": {"mean": -0.851, "standard_error": 0.081, "cells": 127, "mean_from_the_stack_with_no_layer": -0.588}, "r2SCAN": {"vacuum_step_hafnia_less_silica_eV": 0.619, "slab_gap_eV": 2.819, "highest_filled_state_shares": {"O": 0.95, "Si": 0.0, "Hf": 0.04, "Sr": 0.0, "Mo": 0.0}, "lowest_empty_state_shares": {"O": 0.41, "Si": 0.0, "Hf": 0.03, "Sr": 0.01, "Mo": 0.54}, "threshold_shift_V": -1.367, "largest_force_left_eV_per_angstrom": 0.107, "dopants": {"Mo": {"effective_coordination_number": 3.93, "oxygen_bond_angstrom": 1.765, "share_of_its_oxygens_on_Si": 0.0, "share_of_its_oxygens_on_Hf": 0.5}, "Sr": {"effective_coordination_number": 4.89, "oxygen_bond_angstrom": 2.482, "share_of_its_oxygens_on_Si": 0.24, "share_of_its_oxygens_on_Hf": 0.66}}, "Si_O_Si_bridges": 46, "oxygens_on_one_Si": 4, "O_O_bonds": 0}, "structure_from_the_learned_potentials": {"cell_angstrom": [10.5, 10.5, 29.0], "elements": "O Si Si O Si Si O O O O O O O O Si Si O Si O O Si O Si O O O O O O O O O Si Si Si Si O Si O O O O O O O O O Si Si Si O O Si O Si Si Si O O Si O Si O O O O O O O O Si O O O O Hf O Hf Hf O O Hf O O Hf O O O O O O O O O Hf O O O O Hf Hf O Hf Hf Hf O O Hf O Hf O O Hf Hf Hf O Hf O Hf Hf O Hf O O O O O O O O O O O O Hf O O Hf O O Hf Hf O O O O O Sr O O O O O Mo Sr O Sr O Mo Sr O O Sr Sr", "tags": "00111101010010011110101010000111100000111001111110000100010111100000100121211221211121122222111212121221122221222221121211111112212111122221121211111111111111111111", "positions_angstrom": [[3.792, 8.636, 7.413], [7.759, 6.128, 5.68], [9.833, 1.07, 9.14], [9.741, 8.331, 13.983], [0.09, 8.726, 8.754], [4.203, 9.269, 10.774], [2.529, 9.743, 5.484], [3.894, 5.357, 9.606], [0.84, 8.974, 7.287], [9.735, 7.295, 8.752], [9.82, 1.981, 7.815], [0.315, 0.647, 5.795], [3.078, 8.666, 11.742], [5.934, 2.507, 5.389], [5.158, 8.145, 8.154], [5.998, 0.685, 11.572], [7.446, 7.053, 12.987], [3.213, 1.094, 8.845], [4.811, 1.722, 11.914], [5.305, 6.587, 7.772], [0.748, 2.374, 11.3], [7.894, 6.068, 7.291], [4.643, 5.295, 11.088], [7.062, 10.428, 5.343], [6.463, 3.15, 9.39], [6.581, 5.103, 5.231], [7.075, 1.338, 7.541], [5.059, 8.904, 5.106], [7.426, 7.683, 5.271], [4.977, 8.288, 9.744], [5.366, 9.716, 11.877], [6.214, 0.625, 9.971], [7.336, 4.226, 10.264], [0.003, 4.905, 5.818], [1.467, 10.311, 6.568], [2.9, 5.617, 5.613], [6.392, 8.9, 7.411], [5.436, 4.038, 5.697], [3.896, 4.043, 11.776], [4.318, 6.512, 12.093], [8.65, 1.654, 10.062], [0.161, 3.307, 5.665], [8.515, 2.015, 5.492], [6.218, 5.28, 10.784], [0.976, 8.555, 10.044], [0.665, 1.209, 10.095], [3.152, 2.421, 9.814], [8.523, 2.033, 11.632], [6.096, 1.683, 8.751], [7.073, 1.446, 5.923], [10.377, 5.223, 7.417], [4.625, 1.343, 8.121], [3.629, 8.592, 5.777], [8.568, 4.985, 9.498], [6.535, 8.962, 5.772], [9.963, 1.967, 6.195], [4.356, 5.309, 8.036], [9.996, 1.847, 12.293], [9.2, 5.596, 5.097], [3.501, 2.524, 11.414], [3.409, 10.385, 9.92], [2.972, 7.284, 12.669], [9.567, 10.005, 8.846], [1.372, 5.433, 5.145], [4.016, 4.548, 5.026], [2.956, 5.472, 7.238], [5.168, 4.098, 7.312], [2.117, 0.875, 7.642], [0.613, 3.832, 10.786], [3.246, 7.139, 5.205], [9.157, 5.873, 8.27], [7.416, 1.032, 12.274], [4.301, 7.431, 23.974], [7.83, 9.505, 16.378], [0.804, 10.245, 23.93], [0.594, 0.76, 16.068], [6.204, 9.005, 18.364], [0.803, 3.625, 22.44], [4.304, 8.877, 22.452], [2.326, 3.953, 18.137], [6.055, 5.04, 21.958], [4.436, 8.037, 18.464], [9.644, 6.728, 17.526], [4.348, 8.977, 20.31], [4.302, 3.624, 22.442], [2.099, 1.052, 17.908], [7.643, 1.148, 19.705], [6.055, 10.29, 21.968], [0.802, 4.99, 23.915], [7.8, 10.244, 23.929], [7.805, 4.992, 23.915], [2.553, 5.039, 21.959], [0.791, 1.169, 20.078], [0.858, 2.66, 16.342], [2.48, 0.006, 19.698], [7.8, 2.187, 23.97], [2.65, 8.953, 18.291], [7.8, 7.431, 23.973], [6.987, 1.73, 16.846], [6.052, 6.287, 23.545], [7.919, 7.779, 17.696], [4.301, 2.185, 23.973], [0.803, 8.878, 22.455], [2.557, 5.02, 19.798], [7.958, 2.738, 18.508], [2.553, 2.51, 22.157], [9.553, 7.764, 22.163], [7.803, 8.878, 22.454], [9.551, 10.29, 21.973], [5.98, 4.964, 19.745], [6.052, 7.764, 22.162], [2.552, 10.291, 21.97], [9.552, 6.285, 23.545], [9.551, 1.043, 23.554], [2.552, 6.286, 23.545], [0.912, 3.837, 20.293], [0.767, 2.593, 18.555], [0.803, 2.187, 23.969], [9.51, 10.46, 19.827], [6.052, 1.039, 23.552], [6.226, 3.773, 18.175], [0.657, 7.985, 18.258], [4.402, 8.445, 16.45], [4.394, 0.878, 19.456], [9.59, 3.812, 18.135], [7.712, 3.867, 20.267], [7.814, 9.231, 20.467], [9.552, 2.512, 22.159], [4.307, 10.243, 23.926], [1.57, 6.662, 12.379], [4.304, 4.99, 23.915], [7.137, 6.471, 18.976], [1.304, 6.501, 19.458], [0.778, 9.151, 20.163], [2.48, 8.683, 15.901], [9.553, 5.039, 21.957], [6.051, 2.511, 22.158], [7.801, 3.626, 22.44], [2.553, 7.765, 22.162], [4.298, 3.88, 20.318], [6.101, 10.314, 19.921], [2.552, 1.041, 23.552], [9.645, 1.212, 18.055], [0.803, 7.431, 23.974], [2.132, 2.004, 12.132], [7.522, 7.119, 15.724], [6.347, 0.279, 14.514], [9.494, 5.6, 19.754], [9.317, 8.941, 18.542], [9.261, 0.968, 15.012], [0.678, 9.412, 16.799], [7.933, 3.536, 11.61], [3.241, 7.799, 14.159], [7.632, 0.558, 15.66], [0.496, 5.014, 16.243], [1.722, 7.05, 16.626], [1.247, 5.964, 10.179], [4.301, 6.157, 19.074], [8.644, 6.972, 14.246], [5.654, 8.352, 14.354], [1.832, 10.359, 14.76], [9.517, 5.468, 14.303], [4.197, 2.482, 17.72], [0.788, 9.542, 12.402]]}, "structure_after_r2SCAN": {"cell_angstrom": [10.5, 10.5, 29.0], "elements": "O Si Si O Si Si O O O O O O O O Si Si O Si O O Si O Si O O O O O O O O O Si Si Si Si O Si O O O O O O O O O Si Si Si O O Si O Si Si Si O O Si O Si O O O O O O O O Si O O O O Hf O Hf Hf O O Hf O O Hf O O O O O O O O O Hf O O O O Hf Hf O Hf Hf Hf O O Hf O Hf O O Hf Hf Hf O Hf O Hf Hf O Hf O O O O O O O O O O O O Hf O O Hf O O Hf Hf O O O O O Sr O O O O O Mo Sr O Sr O Mo Sr O O Sr Sr", "tags": "00111101010010011110101010000111100000111001111110000100010111100000100121211221211121122222111212121221122221222221121211111112212111122221121211111111111111111111", "positions_angstrom": [[3.792, 8.636, 7.413], [7.759, 6.128, 5.68], [9.853, 1.072, 9.155], [9.987, 7.823, 14.069], [0.119, 8.715, 8.772], [4.188, 9.237, 10.803], [2.529, 9.743, 5.484], [3.9, 5.304, 9.591], [0.84, 8.974, 7.287], [9.716, 7.304, 8.743], [9.82, 1.981, 7.815], [0.315, 0.647, 5.795], [3.105, 8.627, 11.818], [5.934, 2.507, 5.389], [5.158, 8.145, 8.154], [5.993, 0.643, 11.577], [7.75, 6.418, 13.085], [3.215, 1.072, 8.862], [4.781, 1.645, 11.941], [5.305, 6.587, 7.772], [0.741, 2.374, 11.328], [7.894, 6.068, 7.291], [4.703, 5.247, 11.036], [7.062, 10.428, 5.343], [6.483, 3.134, 9.372], [6.581, 5.103, 5.231], [7.075, 1.338, 7.541], [5.059, 8.904, 5.106], [7.426, 7.683, 5.271], [4.952, 8.273, 9.736], [5.398, 9.666, 11.851], [6.218, 0.621, 9.975], [7.375, 4.197, 10.242], [0.003, 4.905, 5.818], [1.467, 10.311, 6.568], [2.9, 5.617, 5.613], [6.392, 8.9, 7.411], [5.436, 4.038, 5.697], [3.99, 4.003, 11.766], [4.454, 6.5, 11.992], [8.65, 1.61, 10.077], [0.161, 3.307, 5.665], [8.515, 2.015, 5.492], [6.266, 5.277, 10.692], [1.035, 8.495, 10.027], [0.686, 1.259, 10.079], [3.168, 2.399, 9.83], [8.517, 2.01, 11.644], [6.096, 1.67, 8.757], [7.073, 1.446, 5.923], [10.377, 5.223, 7.417], [4.625, 1.343, 8.121], [3.629, 8.592, 5.777], [8.609, 4.941, 9.473], [6.535, 8.962, 5.772], [9.963, 1.967, 6.195], [4.356, 5.309, 8.036], [9.986, 1.836, 12.303], [9.2, 5.596, 5.097], [3.51, 2.497, 11.432], [3.405, 10.356, 9.931], [3.107, 7.186, 12.663], [9.611, 10.006, 8.851], [1.372, 5.433, 5.145], [4.016, 4.548, 5.026], [2.956, 5.472, 7.238], [5.168, 4.098, 7.312], [2.117, 0.875, 7.642], [0.607, 3.836, 10.831], [3.246, 7.139, 5.205], [9.157, 5.873, 8.27], [7.382, 1.048, 12.3], [4.756, 6.806, 24.04], [8.466, 9.03, 16.625], [1.258, 9.62, 23.995], [1.098, 0.215, 16.296], [6.631, 8.392, 18.41], [1.258, 3.0, 22.505], [4.758, 8.252, 22.518], [2.796, 3.337, 18.236], [6.51, 4.415, 22.024], [4.88, 7.402, 18.526], [10.065, 6.129, 17.57], [4.799, 8.347, 20.36], [4.757, 3.0, 22.507], [2.527, 0.446, 17.973], [8.073, 0.504, 19.645], [6.51, 9.665, 22.034], [1.257, 4.366, 23.98], [8.255, 9.62, 23.994], [8.26, 4.367, 23.98], [3.008, 4.414, 22.024], [1.244, 0.565, 20.157], [1.295, 2.132, 16.433], [2.926, -0.616, 19.792], [8.255, 1.562, 24.036], [3.109, 8.344, 18.341], [8.255, 6.807, 24.039], [7.662, 1.254, 16.619], [6.506, 5.662, 23.61], [8.361, 7.194, 17.819], [4.755, 1.56, 24.038], [1.258, 8.254, 22.52], [3.033, 4.417, 19.889], [8.406, 2.121, 18.503], [3.008, 1.886, 22.223], [10.008, 7.139, 22.228], [8.257, 8.253, 22.519], [10.006, 9.666, 22.038], [6.441, 4.311, 19.811], [6.506, 7.139, 22.227], [3.007, 9.666, 22.036], [10.007, 5.661, 23.61], [10.006, 0.419, 23.619], [3.007, 5.662, 23.61], [1.363, 3.247, 20.368], [1.222, 2.039, 18.67], [1.257, 1.562, 24.035], [9.959, 9.848, 19.909], [6.507, 0.415, 23.617], [6.671, 3.128, 18.209], [1.104, 7.365, 18.333], [4.836, 7.761, 16.498], [4.828, 0.252, 19.517], [10.04, 3.209, 18.213], [8.164, 3.217, 20.299], [8.249, 8.626, 20.525], [10.006, 1.887, 22.225], [4.761, 9.618, 23.992], [1.715, 6.537, 12.395], [4.758, 4.366, 23.98], [7.581, 5.845, 19.055], [1.764, 5.874, 19.492], [1.259, 8.541, 20.226], [2.899, 8.126, 16.028], [10.008, 4.414, 22.023], [6.505, 1.887, 22.224], [8.256, 3.001, 22.506], [3.008, 7.14, 22.228], [4.759, 3.25, 20.372], [6.541, 9.684, 19.992], [3.007, 0.417, 23.618], [10.148, 0.594, 18.095], [1.257, 6.806, 24.039], [2.133, 2.027, 12.158], [7.86, 6.644, 15.815], [7.08, -0.575, 14.456], [9.935, 4.985, 19.833], [9.79, 8.278, 18.699], [9.934, 0.205, 14.898], [1.103, 8.79, 16.875], [7.942, 3.519, 11.597], [3.533, 7.465, 14.164], [8.289, -0.092, 15.622], [0.89, 4.446, 16.313], [2.167, 6.451, 16.651], [1.229, 5.97, 10.215], [4.76, 5.53, 19.151], [8.956, 6.422, 14.346], [5.963, 7.718, 14.37], [2.286, 9.876, 14.895], [9.854, 4.934, 14.417], [4.624, 1.877, 17.796], [0.868, 9.463, 12.89]]}, "run_times": ["melt and quench of 2 cells with the learned potential PET-MAD, 64 runs (164 atoms): 2,013 to 4,847 s each on 4 vCPUs (AMD EPYC, Intel Xeon).", "r²SCAN relaxation, 128 runs (164 atoms): 104 to 1,006 s each on 16 vCPUs (AMD EPYC, Intel Xeon).", "HSE06 single point, 4 runs (164 atoms): 482 to 941 s each on 16 vCPUs (AMD EPYC, Intel Xeon)."]}